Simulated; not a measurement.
{"step": "(CH3)2NNH2* → CH3N(CH2)NH2* + H*", "covered_by": "CH3*, 6 in the cell, or 5.9 a nm²", "face": "Ru(0001)", "about": "Part of a network of reactions for the thermal atomic layer deposition of Ru on itself. The slab was cut from the crystal at rev-vdW-DF2's lattice (a = 2.711, c = 4.276 Å), and is 6.4 Å thick, with its lowest 50% of atoms held. In rev-vdW-DF2's tests of this slab with Cl, CO and an adatom, a finer k-mesh than the energies' moved an energy of adsorption by up to 0.01 eV (0.5%), a wider cell (where the site was the same) by 0.01 eV (0.6%), and more held layers by 0.07 eV (3.3%), where the percentages are of those energies' mean size.", "method": "Plane-wave PAW DFT in our DFT code. rev-vdW-DF2 made the structures and vibrations, from starts that learned potentials proposed, and r²SCAN+rVV10, optB88-vdW and RPBE are single points on those structures. optB88-vdW is close kin to rev-vdW-DF2, so their agreement shows little. RPBE has no dispersion, so it binds large fragments too weakly, to the slab and to each other. A star marks what is adsorbed. Energies are electronic, with no zero-point energy unless they say so. PET-MAD ran with D3 dispersion. The slab is Ru64, with its lowest 32 atoms held, in a cell of 1.02 nm² by 25 Å, with a dipole correction. Its k-mesh is 2×2 shifted for structures and 3×3 shifted for energies, which are extrapolated from a Gaussian smearing of 0.2 eV. Each energy had a search for lower electronic states. rev-vdW-DF2's also tested for a magnet, and the other methods have spin only where it found one. In a bond or a structure the slab's atoms are marked (s) and the layer's (l), and z is from the slab's highest atom under the layer alone. Atoms count as bonded within 1.22 times the sum of their covalent radii plus 0.1 Å, and hollows of different stacking aren't told apart. Wavenumbers are with the slab held still, so by the reduced mass the stretch of a bond to one of its atoms is too low, by up to about half where that atom is much the lighter. The layer is held still too, so the stretch of a heavy atom's bond to one of its light atoms can be several times too low. The layer's copies are spectators, and whatever the equation names is added to them. Every structure has that same count, which stay whole on the slab but are arranged anew, and its energy is taken against the layer alone, as its own search arranged it, which needn't be the lowest way. What is added can squeeze the spectators into the rest of a small cell, which can cost more than on a wide face at this coverage. Only a metal atom that is added, bare or in a complex, may bond to spectators, and not if one of its ligands is their like. Any other bond to one counts as another species, and so as another step. Whether such a layer would form, or last at a process's temperature, isn't tested here. Each reactant and product is at its lowest found, in a cell of its own with the whole layer.", "the_layer_alone_in_rev-vdW-DF2": {"copies_by_their_bonds": {"C to 3 Ru": 4, "C to 2 Ru": 2}}, "search": "The learned potential PET-MAD began 18 scans and 40 guesses with the bonds half made, tried tops in 112 further arrangements of the spectators, and refined the lowest. DFT tried 3 of its lowest paths, and a lower one may exist. Moves between sites, of the spectators too, are taken to be faster than the step.", "known_errors": ["Against 15 barriers of small molecules on Ru, Rh, Ir and NiAl, derived from measurements (three are those of functionals that match molecular beams, one of them RPBE), the mean absolute error was 0.41 eV (46% of the mean size) in rev-vdW-DF2, 0.50 (55%) in r²SCAN+rVV10, 0.35 (39%) in optB88-vdW and 0.16 (18%) in RPBE. On average rev-vdW-DF2 put the 7 from the gas 0.56 eV (77%) too low, the 5 splittings on the surface 0.29 eV (31%) too low and the 3 recombinations 0.28 eV (22%) too high. In rev-vdW-DF2, 29 differences between them of over 0.2 eV (0.87 on average) were 58% off, and 86% had the right sign. So rev-vdW-DF2 missed our pass mark (0.2 eV and 25%, with differences under 50% off and 85% right in sign). RPBE met it. Trends between faces are barely tested. No measured case had a halogen, a precursor or a large ligand, or was on Mo or a silicide.", "That check is of clean faces. Among spectators only two values were checked, water's binding among O on Ru and CO's barrier to burning among O on Rh (with 0.44 of a layer, against the measured 0.5), and the mean absolute error was 0.18 eV (20% of the mean size) in rev-vdW-DF2, 0.33 (37%) in r²SCAN+rVV10, 0.18 (21%) in optB88-vdW and 0.27 (30%) in RPBE. These are too few for a pass.", "A lower arrangement may exist. A fragment that is no step's reactant has seldom had such a start.", "Of 161 random states and tops on covered faces, a search twice as long from another seed found one lower by over 0.1 eV for 29 (18%), by 1.12 eV at most, and only a higher one for 25. It found one for 1 of the 2 that had none.", "In 14 random cases with no spin in the narrower cells, VASP's r²SCAN+rVV10 gave the saddles' heights over their two ends within 0.008 eV of this program's on average (1.0% of their mean size), and 0.04 eV at worst."], "outcome": "The top is a saddle that was converged on DFT's forces, with a negative curvature along its mode. DFT relaxations from its two sides gave the structures before and after it. Those could stop at 0.05 eV/Å, so either may be a shelf and no true minimum.", "top_above_the_reactants_eV": {"covered": {"rev-vdW-DF2": 0.48, "r²SCAN+rVV10": 0.39, "optB88-vdW": 0.59, "RPBE": 1.05, "range": "0.66 eV, 105% of their mean size (0.20 eV without RPBE)"}, "clean": {"rev-vdW-DF2": 0.55, "r²SCAN+rVV10": 0.54, "optB88-vdW": 0.66, "RPBE": 0.7}}, "top_above_the_free_molecule_eV": {"covered": {"rev-vdW-DF2": -0.44, "r²SCAN+rVV10": -0.64, "optB88-vdW": -0.54, "RPBE": 1.19, "range": "1.83 eV, 260% of their mean size (0.20 eV without RPBE)", "signs": "differ, but only by RPBE's"}, "clean": {"rev-vdW-DF2": -1.26, "r²SCAN+rVV10": -1.52, "optB88-vdW": -1.15, "RPBE": 0.21}}, "rise_of_the_top_from_the_clean_face_eV": {"rev-vdW-DF2": 0.82, "r²SCAN+rVV10": 0.88, "optB88-vdW": 0.6, "RPBE": 0.98, "range": "0.38 eV, 46% of their mean size (0.28 eV without RPBE)", "signs": "agree"}, "rates": {"about": "By transition-state theory, at kT/h over the highest in free energy of the top and the two sides, with no tunnelling, diffusion or count of equivalent paths. Where two fragments meet, a constant is per site, and is to be multiplied by both coverages. The adsorbate's atoms vibrate harmonically on a rigid slab, with imaginary modes and those under 50 cm⁻¹ raised to that, which understates the entropy of what is loosely bound. They leave out the layer's own vibrations and the entropy of its arrangements. The products apart have no energy here, so no rise to them is counted.", "°C": [200, 300, 400], "forward": {"rev-vdW-DF2_zero_point_change_to_the_top_eV": -0.12, "rev-vdW-DF2_prefactor_over_the_top_at_300_°C_per_s": "5.4e+11", "log10_rate_constant_per_s": {"rev-vdW-DF2": [7.9, 8.5, 9.0], "r²SCAN+rVV10": [8.8, 9.3, 9.7], "optB88-vdW": [6.7, 7.5, 8.2], "RPBE": [1.7, 3.5, 4.7], "range": [7.1, 5.8, 5.0], "range_without_RPBE": [2.1, 1.8, 1.5]}}, "from_the_gas": {"about": "Of an ideal gas that is trapped at every collision, and then either leaves or takes this step, on 15 sites a nm². It assumes a free way to where the path begins, which may be a ready hole in the layer, so the real chance may be orders of magnitude lower.", "collisions_per_site_and_s_at_10_Pa": [10000.0, 9500.0, 8700.0], "log10_chance_per_collision_if_the_way_in_is_free": {"rev-vdW-DF2": [-0.7, -1.5, -2.1], "r²SCAN+rVV10": [0.0, -0.2, -0.7], "optB88-vdW": [-0.1, -0.7, -1.3], "RPBE": [-18.1, -15.9, -14.3], "range": [18.1, 15.7, 13.6], "range_without_RPBE": [0.7, 1.3, 1.4]}}}, "in_rev-vdW-DF2": {"apart": {"(CH3)2NNH2*": "N to 1 Ru", "H*": "H to 3 Ru"}, "along_the_path": {"before": {"eV_against_the_top_on_the_structures_mesh": -0.41, "parting_C1–H4_Å": 1.11, "bonded": "N to 1 Ru (×2)"}, "top": {"eV_against_the_top_on_the_structures_mesh": 0.0, "parting_C1–H4_Å": 1.38, "bonded": "C to 1 Ru; H to 1 Ru; N to 1 Ru (×2)"}, "after": {"eV_against_the_top_on_the_structures_mesh": -0.66, "parting_C1–H4_Å": 2.22, "bonded": "C to 1 Ru; H to 3 Ru; N to 1 Ru (×2)"}}, "at_the_top": {"bonds_to_the_slab_Å": {"C1–Ru(s)": [2.32], "H4–Ru(s)": [1.73], "N5–Ru(s)": [2.38], "N10–Ru(s)": [2.16]}, "own_bonds_Å": {"C1–H4": 1.38, "C1–N5": 1.48, "N5–C6": 1.48, "N5–N10": 1.46}, "bader_charge_e": 0.03, "bader_charges_e": {"C1": 0.13, "N5": -0.64, "C6": 0.29, "N10": -0.67}, "work_function_eV": {"the_layer_alone": 3.84, "with_it": 3.27}, "wavenumbers_cm-1": "777i 117 147 190 213 270 305 368 444 497 515 599 612 769 817 937 1024 1072 1107 1121 1164 1221 1282 1380 1402 1426 1435 1554 1716 2897 2919 2972 3001 3046 3216 3367", "to_the_nearest_spectators_Å": ["H12–H(l) 1.85", "H11–H(l) 2.01", "H7–H(l) 2.17"], "structure_Å": "C1 0.00 0.00 2.22; H2 -0.18 -1.01 2.63; H3 0.71 0.49 2.90; H4 0.94 0.29 1.25; N5 -1.23 0.82 2.19; C6 -1.40 1.64 3.40; H7 -0.56 2.34 3.48; H8 -2.33 2.23 3.30; H9 -1.45 1.01 4.31; N10 -2.34 -0.12 2.05; H11 -2.19 -0.93 2.69; H12 -3.19 0.37 2.36; Ru(s) 0.15 -0.55 -0.03; Ru(s) -1.22 1.74 -0.01; Ru(s) -2.56 -0.57 -0.04; H(l) -4.40 1.73 2.03; H(l) -2.79 -2.85 2.56; H(l) 1.15 3.16 2.43"}}, "notes": ["In RPBE the reactant lies above the free molecule at this structure, so barriers and rates from that state mean little there."], "doubts": ["The barrier to getting through the layer from the gas has no estimate here, and may be what limits this step."], "run_times": ["a search for a fragment's layers with the learned potential PET-MAD (120 atoms): 2,572 s on 16 vCPUs (AMD EPYC).", "anneals by molecular dynamics, and relaxations with a learned potential, and not DFT (88 atoms): 100 s on one shared H100.", "relaxations with a learned potential, and not DFT (88 atoms): 2 s on one shared H100.", "rev-vdW-DF2 relaxation of a slab in our DFT code, 4 runs (88 atoms): 51 to 123 s each on 16 vCPUs (AMD EPYC).", "rev-vdW-DF2 single point on a slab in our DFT code, with a search for lower electronic states, 4 runs (88 to 100 atoms): 25 to 766 s each on 16 vCPUs (AMD EPYC, Intel Xeon).", "a search for a fragment's poses with the learned potential PET-MAD (76 atoms): 376 s on 16 vCPUs (AMD EPYC).", "a search for a step's saddles with the learned potential PET-MAD, 2 runs (76 to 100 atoms): 800 to 2,460 s each on 16 vCPUs (AMD EPYC, Intel Xeon).", "a search for a fragment's poses among spectators with the learned potential PET-MAD (100 atoms): 587 s on 16 vCPUs (Intel Xeon).", "rev-vdW-DF2 search for a saddle and its ends in our DFT code, with the learned potential PET-MAD choosing the steps (100 atoms): 2,528 s on 16 vCPUs (Intel Xeon).", "r²SCAN+rVV10 single point on a slab in our DFT code, with a search for lower electronic states, 2 runs (88 to 100 atoms): 154 to 183 s each on 16 vCPUs (AMD EPYC).", "optB88-vdW single point on a slab in our DFT code, with a search for lower electronic states, 2 runs (88 to 100 atoms): 56 to 70 s each on 16 vCPUs (AMD EPYC).", "RPBE single point on a slab in our DFT code, with a search for lower electronic states, 2 runs (88 to 100 atoms): 59 to 66 s each on 16 vCPUs (AMD EPYC).", "rev-vdW-DF2 force constants of an adsorbate by finite differences in our DFT code, 2 runs (100 atoms): 558 to 783 s each on 16 vCPUs (AMD EPYC, Intel Xeon)."]}